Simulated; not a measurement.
{"formula": "BaSrMgP2", "space_group": "Cmc2_1", "property": "electric field gradients and quadrupole couplings", "method": {"name": "r²SCAN+rVV10", "program": "dft", "known_error": "In our tests on 74 crystals, 83 quadrupole couplings of various elements lay typically 10% from the measured ones, and within 25% four times in five, though small ones can be far off."}, "notes": ["The gradients are for atoms at rest. Vzz is the tensor's principal value of largest size. A coupling is the size of eQVzz/h, for the isotope's tabulated quadrupole moment Q (Stone, IAEA, INDC(NDS)-0833, 2021). A site's number counts its element's sites in the structure's order.", "The remaining notes are on the crystal's structure and ground state.", "The gap in r²SCAN+rVV10 is typically 20 to 30% too narrow, by our tests."], "caution": "Some of these results are doubtful; see the notes after them.", "structure": {"cell": {"a": 4.42, "b": 17.107, "c": 7.478}, "sites": [["Ba", "4a", 0, 0.203, 0], ["Sr", "4a", 0, 0.0341, 0.3181], ["Mg", "4a", 0, 0.4084, 0.1675], ["P", "4a", 0, 0.1631, 0.5862], ["P", "4a", 0, 0.445, 0.5211]], "relaxed_in": "r²SCAN+rVV10", "starting_structure": "a calculated one from the Open Quantum Materials Database"}, "values": {"sites": {"Ba": {"Vzz_1e21_V_per_m2": 11.2, "asymmetry": 0.62, "isotope": "137Ba", "quadrupole_coupling_size_MHz": 63.7, "highest_NQR_line_MHz": 33.8}, "Sr": {"Vzz_1e21_V_per_m2": 5.01, "asymmetry": 0.07, "isotope": "87Sr", "quadrupole_coupling_size_MHz": 36.9, "highest_NQR_line_MHz": 6.15}, "Mg": {"Vzz_1e21_V_per_m2": -0.89, "asymmetry": 0.64, "Vzz_axis": "along a", "isotope": "25Mg", "quadrupole_coupling_size_MHz": 4.28, "highest_NQR_line_MHz": 1.2}, "P1": {"Vzz_1e21_V_per_m2": -2.19, "asymmetry": 0.03}, "P2": {"Vzz_1e21_V_per_m2": 2.72, "asymmetry": 0.96}}}, "ground_state": {"method": "r²SCAN+rVV10", "program": "dft", "energy_above_hull_meV_per_atom": 0, "magnetic_order": "none"}, "notes_on_the_results": {"notes": ["Where the asymmetry is near 1, Vzz's sign and axis say little."]}, "run_times": {"this_property": ["r²SCAN+rVV10 single point with electric field gradients (10 atoms, 160 k-points): 26 s on 4 vCPUs (AMD EPYC)."]}}